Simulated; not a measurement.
{"formula": "V6NiSi", "space_group": "Pm-3", "property": "magnetocrystalline anisotropy and orbital moments", "method": {"name": "r²SCAN with spin–orbit coupling, by second variation with a local stand-in for r²SCAN's exchange–correlation kernel in the spins' response", "program": "dft", "known_error": "We haven't tested its orbital moments against measurements."}, "notes": ["Orbital moments are means over a site's atoms, within atomic spheres, in second variation, and positive where parallel to the atom's spin.", "The finest k-mesh has 432 points, with 67 empty bands and a smearing of 0.1 eV."], "caution": "The crystal's structure or ground state is in some doubt; see the notes after the results.", "structure": {"cell": {"a": 4.66}, "sites": [["V", "6f", 0.2481, 0, 0.5], ["Ni", "1a", 0, 0, 0], ["Si", "1b", 0.5, 0.5, 0.5]], "relaxed_in": "r²SCAN", "starting_structure": "a calculated one from the Open Quantum Materials Database"}, "values": {"anisotropy_constant_MJ_per_m3": null, "spin_magnetisation_T": 0.32, "orbital_moments_μB": {"spins along a": {"V": -0.005, "Ni": 0.018}}}, "ground_state": {"method": "r²SCAN", "program": "dft", "energy_above_hull_meV_per_atom": 26, "magnetic_order": "ferromagnetic"}, "notes_on_the_results": {"notes": ["Spin–orbit coupling is added to the collinear state by second variation. In r²SCAN the spin moments within atomic spheres are V 0.30, Ni 0.37 μB.", "The crystal and its order are cubic, so to second order in the coupling no direction is favoured. The fourth-order constant that is left isn't calculated. In a metal it is usually some hundredths of a MJ/m³, but can be much more where an atom has a large orbital moment.", "The remaining notes are on the crystal's structure and ground state.", "DFT often gives a metal weak moments that the real one lacks, so this one's may not be real."]}, "run_times": {"this_property": ["r²SCAN single point with force-theorem magnetic anisotropy (8 atoms, 432 k-points, spin-polarised): 38 s on 4 vCPUs (AMD EPYC)."]}}